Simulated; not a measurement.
{"material": "Ta3AlC2", "structure_type": "312 MAX phase", "space_group": "P6_3/mmc (194)", "method": "Plane-wave PAW DFT, on a perfect, fully ordered crystal. r²SCAN, PBEsol and RPBE each relaxed it at 0 K within its space group, and searched its primitive cell for a lower electronic or magnetic state. Each keeps its own lattice. The main method is r²SCAN, whose lattice and moments any further method takes, with no such search. Spin–orbit coupling is left out unless it's named. Each film or square line is a flawless single crystal at 295 K, with the bulk's bands, and with walls that are assumed to scatter every electron diffusely. Grain boundaries, liners, surface states and confinement are left out, so the narrowest widths only show that model's limit. It's solved in the relaxation-time approximation, in which each state takes the transport time of the nearest patch of the Fermi surface in the bulk's full Boltzmann solution for scattering by phonons. A mean is over 192 evenly spread orientations, as for long grains in series.", "lab_check": "This model passed its lab check on elemental metals' films. With diffuse faces the main method differed from 16 measured rises in resistivity of thin single-crystal films, of 6 elemental metals and nearly all from one laboratory, by 39% on average (12 too low), where our limit for passing is 50%, and gave about half of the one magnet's. It differed from 12 less certain values by a factor of 1.5 on average. An earlier study of this model missed a stricter limit on more films. Lines are unchecked. No compound has a firm check.", "conventional_cell_by_method": {"r²SCAN": {"a_A": 3.0876, "c_A": 19.1877}, "PBEsol": {"a_A": 3.0752, "c_A": 19.0997}, "RPBE": {"a_A": 3.1156, "c_A": 19.3499}}, "primitive_cell_in_r²SCAN": {"vectors_A": [[3.0876, 0.0, 0.0], [-1.5438, 2.6739, 0.0], [0.0, 0.0, 19.1877]], "fractional_sites": [["Ta", 0.3333, 0.6667, 0.1342], ["Ta", 0.6667, 0.3333, 0.6342], ["Ta", 0.3333, 0.6667, 0.3658], ["Ta", 0.6667, 0.3333, 0.8658], ["Ta", 0.0, 0.0, 0.5], ["Ta", 0.0, 0.0, 0.0], ["Al", 0.0, 0.0, 0.25], ["Al", 0.0, 0.0, 0.75], ["C", 0.6667, 0.3333, 0.4318], ["C", 0.6667, 0.3333, 0.0682], ["C", 0.3333, 0.6667, 0.5682], ["C", 0.3333, 0.6667, 0.9318]]}, "largest_difference_from_a_fuller_solution_on_the_Cartesian_axes_at_5_to_20_nm_percent": {"r²SCAN": 0.6, "PBEsol": 0.9, "RPBE": 0.7}, "widths_nm": [2, 3, 4, 5, 7, 10, 15, 20, 30, 50], "mean_resistivity_uohm_cm": {"r²SCAN": {"bulk": 27.5, "film": [173.0, 131.0, 109.0, 94.7, 77.8, 64.1, 52.7, 46.7, 40.3, 35.0], "line": [406.0, 282.0, 220.0, 182.0, 139.0, 106.0, 79.7, 66.5, 53.2, 42.4]}, "PBEsol": {"bulk": 25.0, "film": [154.0, 117.0, 97.3, 84.9, 69.8, 57.6, 47.5, 42.1, 36.4, 31.7], "line": [360.0, 251.0, 196.0, 162.0, 124.0, 94.5, 71.4, 59.7, 47.8, 38.3]}, "RPBE": {"bulk": 28.7, "film": [168.0, 128.0, 107.0, 93.4, 77.0, 63.8, 52.9, 47.0, 40.9, 35.8], "line": [388.0, 271.0, 211.0, 176.0, 134.0, 103.0, 78.3, 65.7, 53.0, 42.9]}}, "least_and_most_of_the_orientations_tried_in_r²SCAN_uohm_cm": {"film": {"5 nm": [65.6, 115.0], "10 nm": [47.6, 78.7], "20 nm": [36.7, 57.9]}, "line": {"5 nm": [142.0, 218.0], "10 nm": [84.7, 128.0], "20 nm": [54.7, 81.5]}}, "by_top_face_in_r²SCAN_uohm_cm": {"(0001), with the current along [11-20]": {"film": {"5 nm": 65.6, "10 nm": 47.6, "20 nm": 36.7}, "line": {"5 nm": 142.0, "10 nm": 84.7, "20 nm": 54.7}}, "(0001), with the current at right angles to [11-20]": {"film": {"5 nm": 65.6, "10 nm": 47.6, "20 nm": 36.7}, "line": {"5 nm": 150.0, "10 nm": 88.3, "20 nm": 56.3}}, "(10-10), with the current along [-12-10]": {"film": {"5 nm": 81.1, "10 nm": 55.6, "20 nm": 40.9}, "line": {"5 nm": 142.0, "10 nm": 84.7, "20 nm": 54.7}}, "(10-10), with the current at right angles to [-12-10]": {"film": {"5 nm": 115.0, "10 nm": 78.7, "20 nm": 57.8}, "line": {"5 nm": 218.0, "10 nm": 128.0, "20 nm": 81.4}}, "(11-20), with the current along [1-100]": {"film": {"5 nm": 90.4, "10 nm": 60.0, "20 nm": 42.7}, "line": {"5 nm": 150.0, "10 nm": 88.3, "20 nm": 56.2}}, "(11-20), with the current at right angles to [1-100]": {"film": {"5 nm": 115.0, "10 nm": 78.7, "20 nm": 57.9}, "line": {"5 nm": 218.0, "10 nm": 128.0, "20 nm": 81.5}}, "(10-11), with the current along [-12-10]": {"film": {"5 nm": 80.9, "10 nm": 55.5, "20 nm": 40.8}, "line": {"5 nm": 143.0, "10 nm": 84.8, "20 nm": 54.7}}, "(10-11), with the current at right angles to [-12-10]": {"film": {"5 nm": 115.0, "10 nm": 78.3, "20 nm": 57.5}, "line": {"5 nm": 217.0, "10 nm": 127.0, "20 nm": 81.0}}}, "no_result": {"r²SCAN with spin–orbit coupling": "It wasn't finished, as at 295 K it ran out of memory on a GPU, and it would probably have taken over half a day on CPUs."}, "mean_resistivity_of_a_10_nm_line": {"range_across_methods_as_percent_of_their_mean": 11.0, "over_copper's_in_the_same_functional": {"r²SCAN": 13.0, "PBEsol": 11.8, "RPBE": 11.9}}, "mean_resistivity_of_a_5_nm_line": {"range_across_methods_as_percent_of_their_mean": 12.0, "over_copper's_in_the_same_functional": {"r²SCAN": 12.6, "PBEsol": 11.3, "RPBE": 11.4}}, "run_times": ["r²SCAN relaxation of the crystal, with a search for lower electronic states, in the DFT code (12 atoms): 68 s on 32 vCPUs (AMD EPYC).", "PBEsol relaxation of the crystal, with a search for lower electronic states, in the DFT code (12 atoms): 76 s on 32 vCPUs (AMD EPYC).", "RPBE relaxation of the crystal, with a search for lower electronic states, in the DFT code (12 atoms): 139 s on 32 vCPUs (Intel Xeon).", "r²SCAN phonons and phonon-limited resistivity, in the DFT code, in which at least one calculation stopped for want of memory: 6,125 s on 32 vCPUs (AMD EPYC).", "r²SCAN phonons and phonon-limited resistivity, in the DFT code (12 atoms): 219 s on one H200.", "PBEsol phonons and phonon-limited resistivity, in the DFT code (12 atoms): 6,507 s on 32 vCPUs (AMD EPYC).", "RPBE phonons and phonon-limited resistivity, in the DFT code (12 atoms): 6,112 s on 32 vCPUs (AMD EPYC)."]}